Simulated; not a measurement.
{"formula": "In2TiO5", "space_group": "Pnma", "property": "point defect", "of": {"defect": "N on O's site", "site": ["O", "4c", 0.4391, 0.25, 0.6756]}, "method": {"name": "HSE06 supercell at one k-point, with the atoms held where r²SCAN left them after a search in PBEsol, and corrected for its size", "program": "VASP 6.6.1, with our DFT code for the band gap and the permittivities, and pydefect 0.10.1 for the correction", "known_error": "Only two deep acceptors' levels were checked, which were 0.06 and 0.13 eV deeper than measured."}, "notes": ["In such a compound of Ti, HSE06's gap may be too wide as well as too narrow, and the levels' depths err with it.", "The remaining notes are on the crystal's structure and ground state.", "The gap in r²SCAN is typically 20 to 30% too narrow, by our tests."], "caution": "Some of these results are doubtful; see the notes after them.", "structure": {"cell": {"a": 7.277, "b": 3.5, "c": 14.955}, "sites": [["In", "4c", 0.0999, 0.25, 0.0835], ["In", "4c", 0.1725, 0.25, 0.7395], ["Ti", "4c", 0.1088, 0.25, 0.4222], ["O", "4c", 0.2411, 0.25, 0.3195], ["O", "4c", 0.3464, 0.25, 0.4957], ["O", "4c", 0.3714, 0.25, 0.1487], ["O", "4c", 0.4264, 0.25, 0.9545], ["O", "4c", 0.4391, 0.25, 0.6756]], "relaxed_in": "r²SCAN", "starting_structure": "a calculated one from the Materials Project"}, "values": {"host_band_gap_eV": 3.69, "stable_charges": [3, -1], "further_charges_may_be_stable": true, "transition_levels": [{"charges": "+3/-1", "above_valence_band_eV": 1.58, "below_conduction_band_eV": 2.11}]}, "ground_state": {"method": "r²SCAN", "program": "our DFT code", "energy_above_hull_meV_per_atom": 0, "magnetic_order": "none"}, "notes_on_the_results": {"notes": ["Charges from +3 to −1 were calculated, in a supercell of 128 atoms whose images lie 10.1 Å apart. There, at one mean-value k-point, away from Γ, VASP relaxed 19 defect structures with PBEsol, and then, with r²SCAN, the best at each charge that the defect held. A relaxation stops, often at its first step in the second functional, once it is predicted to gain under 4 meV more in the first or 8 meV in the second, and that gain is counted. One that runs out of steps may have up to 50 meV left. The size correction (after Kumagai and Oba) uses a static permittivity of 18 to 28 by axis. Of three sites it is on the one that is lowest at a charge of −1, by 0.15 and 0.76 eV in PBEsol. Its other charges were started only there, and on another site its levels may differ. Of the five sites that O has, only three were calculated.", "VASP then ran HSE06 on five of the defect's structures and on the perfect cell, with the atoms held. Those are the states that were stable in r²SCAN or might become so, and the hybrid hasn't tested any other charge. The valence-band top is the perfect cell's highest level, moved by r²SCAN's step from its k-point to the true top, and the gap of 3.7 eV is HSE06's by our DFT code.", "As the Fermi level rises through the gap, the defect's charge goes from +3 to −1. (+3/−1) lies 1.58 eV above the valence-band top and 2.11 eV below the conduction-band bottom. It takes more than one electron at once (negative U), and there the charge +2 lies 1.78 eV higher, +1 lies 0.47 eV higher and 0 lies 0.10 eV higher.", "Counting from the valence-band top, the study from r²SCAN's energies, in the same gap, has (+3/0) at 1.43 eV; (0/−1) at 1.58 eV.", "At a charge of −1, it has 4 In at 2.09 to 2.16 Å, where O had 4 In at 2.12 to 2.25 Å. At a charge of +3, it has 2 O at 1.44 to 1.51 Å and 2 In at 2.08 to 2.21 Å, where O had 4 In at 2.12 to 2.25 Å (of which 2 In are now 2.96 to 3.62 Å away), and lies 1.5 Å off the site, and one O atom has moved 0.8 Å towards the defect's site.", "No charge more positive than +3 was calculated, though it may reach one, so a level may be missing. Only the nearest neighbours are listed, so longer bonds may be left out."]}, "run_times": {"this_property": ["Our DFT code, r²SCAN single point (32 atoms, 30 k-points): 18 s on 4 vCPUs (AMD EPYC).", "Our DFT code, HSE06 single point with band energies (32 atoms, 30 k-points, bands at 3 k-points): 3.9 min on 16 vCPUs (AMD EPYC).", "Our DFT code, r²SCAN single point with band energies (32 atoms, 64 k-points, bands at 4 k-points): 13 s on 16 vCPUs (AMD EPYC).", "Our DFT code, r²SCAN DFPT Γ-point phonons, permittivity and Born charges with their ground state (32 atoms, 42 k-points, further k-points of its own for the field's response): 1.8 min on 16 vCPUs (AMD EPYC).", "pydefect, finite-size charge corrections, 25 runs: 2 to 3 s each on 4 vCPUs, summing to 55 s.", "Its runs, timed or not, include those on the perfect crystal, and the semilocal search for the defect's structures."]}}